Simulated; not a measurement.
{"formula": "NdNiSi2", "space_group": "Cmcm", "property": "optical response and colour of a metal", "method": {"name": "r²SCAN", "program": "our DFT code", "known_error": "In our tests on 21 metals, its reflectance near 633 nm missed the measured one by 4 percentage points in the median, but by 19 to 28 in copper, TiN and AuAl₂, and in an earlier test by 38 in VN."}, "notes": ["The spectrum is that of independent particles, without local fields or spin–orbit coupling. The free electrons' damping isn't calculated, but taken as 0.1 eV. The transitions between bands are smeared by 0.1 eV, and their lifetimes, which would smooth peaks and dips, are left out.", "A reflectance is a flat surface's at normal incidence, and the colour is that of its mirror reflection in daylight. They and ε are means over polarisations. The film is free-standing and has that mean ε, and the sunlight is AM1.5G. The sphere is far smaller than the wavelength, and a value for a range is a mean over photon energy.", "The 4f electrons of Nd are held in the core, so every transition from or to them is missing.", "The lowest plasmon is taken as the first energy at which ε₁ rises through zero with an ε₂ under 2, or under 5 if that zero is sharp. The strongest peak of energy loss can lie far higher. Over 8 eV ε₁ often grazes zero, so the plasmon can be many eV wide, and another zero could have counted. Its energy hasn't been tested against measurement.", "The remaining notes are on the crystal's structure and ground state.", "Nd is calculated as trivalent, with its 4f electrons held in the core, so their moment and levels are left out. Its PAW file is pslibrary's, regenerated with an added f projector that was set by agreement with VASP."], "structure": {"cell": {"a": 4.139, "b": 16.405, "c": 4.046}, "sites": [["Nd", "4c", 0, 0.1069, 0.25], ["Ni", "4c", 0, 0.3185, 0.25], ["Si", "4c", 0, 0.459, 0.25], ["Si", "4c", 0, 0.7501, 0.25]], "relaxed_in": "r²SCAN", "starting_structure": "a calculated one from the Materials Project"}, "values": {"unscreened_plasma_energy_of_free_electrons_eV": 4.65, "least_unscreened_plasma_energy_over_polarisations_eV": 3.64, "polarisation_of_plasmon_and_onset": "along c", "lowest_plasmon_eV": 16.18, "interband_onset_eV": null, "reflectance_percent": {"450 nm": 46, "550 nm": 48, "633 nm": 50, "650 nm": 50}, "permittivity_at_633_nm": {"ε1": 2.9, "ε2": 18}, "interband_ε2": {"0.5 eV": 33, "0.75 eV": 20, "1 eV": 15, "1.25 eV": 17, "1.5 eV": 19, "2 eV": 18, "3 eV": 14, "5 eV": 9.5}, "colour_CIELAB": {"L*": 75, "a*": 1, "b*": 2, "C*": 3}, "sunlight_absorbed_by_an_opaque_piece_percent": 46, "daylight_through_a_10_nm_film_percent": 27, "width_of_hyperbolic_range_eV": 0.0, "absorption_of_a_small_sphere_in_water_um2_per_um3": {"400 to 700 nm": 15, "700 to 1350 nm": 6.9}, "mean_interband_ε2_from_800_to_2500_nm": 19}, "ground_state": {"method": "r²SCAN", "program": "our DFT code", "energy_above_hull_meV_per_atom": 0, "magnetic_order_without_4f_moments": "none"}, "notes_on_the_results": {"notes": ["The free electrons' plasma energy is 4.65 eV (4.9 along a, 3.6 along b and 5.2 along c). The plasmon is given for light polarised along c, where the crystal conducts best. That polarisation's ε₁ first rises through zero at 1.95 eV, but with an ε₂ of 16 that is too damped to count as a plasmon. The lowest zero that is sharp, or has little loss, is the plasmon at 16.18 eV.", "For light polarised along c, the ε₂ of the transitions between bands is already over 1 at 0.3 eV, the lowest energy that is looked at, so no onset is given. A clear window, in which it stays under 1 just above the plasmon, is looked for only where the plasmon lies under 5 eV.", "At 633 nm, depending on the polarisation, it reflects 49% along a, 51% along b and 50% along c, a contrast of 2 points.", "The absorption of a small sphere of it in water has no strong, clear peak between 0.5 and 5 eV, but rises to 49 μm² per μm³ by 5 eV. The sphere's plasmon needs ε₁ near −3.5 and a small ε₂.", "From 4.27 eV to 5.34 eV, ε₁ is negative for one polarisation and positive for another, and that is the widest of several such stretches. But to count as hyperbolic it has to be larger in size than ε₂ in both, and no such range is 0.05 eV wide. Within that stretch it comes nearest at 4.90 eV, where ε is 2.1 + 9.9i along a, −1.7 + 8.3i along b and −0.01 + 10i along c."]}, "run_times": {"this_property": ["Our DFT code, r²SCAN single point with independent-particle optics (8 atoms, 448 k-points, 62 empty bands): 13 min on 4 vCPUs (AMD EPYC)."]}}